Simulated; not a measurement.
{"formula": "Ba2SrWO6", "space_group": "C2/m", "property": "infrared spectrum", "method": {"name": "r²SCAN, from the harmonic vibrations at Γ and the Born charges", "program": "dft", "known_error": "In our tests of r²SCAN on 200 measured infrared and Raman lines of 41 crystals, half of the frequencies were within 1.6% and nine in ten within 7%, soft ones worst, but no intensity was compared with a measurement."}, "notes": ["By symmetry, the optical modes are 7Ag + 5Bg, seen in Raman spectra alone; and 6Au + 9Bu, seen in infrared spectra alone.", "Only a few kinds of bond are examined in naming a mode's motion, so it may also stretch others.", "The lines are at their harmonic, transverse frequencies. Stability away from Γ wasn't calculated. Intensities are areas, averaged over directions and for a mole of the formula as it's written. A relative one has the largest as 100, and is null where symmetry forbids the line. Brackets give the direction of the field that is absorbed. Only the main shares of the kinetic energy are given.", "The values leave out spin–orbit coupling.", "The remaining notes are on the crystal's structure and ground state.", "In a wide-gap oxide of Ti, V, Nb, Ta, Mo or W, the gap in r²SCAN is typically 0 to 15% below the measured edge of absorption, by our tests."], "caution": "Some of these results are doubtful; see the notes after them.", "structure": {"cell": {"a": 10.444, "b": 6.036, "c": 6.138, "beta": 125.03}, "sites": [["Ba", "4i", 0.2477, 0, 0.7409], ["Sr", "2a", 0, 0, 0], ["W", "2d", 0, 0.5, 0.5], ["O", "4i", 0.2815, 0, 0.2089], ["O", "8j", 0.0404, 0.2749, 0.3233]], "relaxed_in": "r²SCAN", "starting_structure": "a calculated one from the Materials Project"}, "values": {"infrared_active_lines": 15, "strongest_line_cm-1": 547, "its_intensity_km_per_mol": 1513, "total_intensity_km_per_mol": 10329, "highest_polar_longitudinal_frequency_cm-1": 700, "lines": [{"frequency_cm-1": 60, "symmetry": "Bg", "relative_intensity": null, "raman_active": true, "kinetic_energy": "O 78%, Ba 22%", "motion": "turns WO₆ groups"}, {"frequency_cm-1": 72, "symmetry": "Bg", "relative_intensity": null, "raman_active": true, "kinetic_energy": "O 89%", "motion": "turns WO₆ groups"}, {"frequency_cm-1": 89, "symmetry": "Au (∥ b)", "relative_intensity": 27, "raman_active": false, "kinetic_energy": "Ba 51%, O 28%, W 19%"}, {"frequency_cm-1": 98, "symmetry": "Ag", "relative_intensity": null, "raman_active": true, "kinetic_energy": "Ba 100%"}, {"frequency_cm-1": 103, "symmetry": "Bu (⊥ b)", "relative_intensity": 22, "raman_active": false, "kinetic_energy": "Ba 55%, W 21%, O 19%"}, {"frequency_cm-1": 107, "symmetry": "Bg", "relative_intensity": null, "raman_active": true, "kinetic_energy": "Ba 66%, O 34%"}, {"frequency_cm-1": 108, "symmetry": "Ag", "relative_intensity": null, "raman_active": true, "kinetic_energy": "Ba 98%"}, {"frequency_cm-1": 119, "symmetry": "Bu (⊥ b)", "relative_intensity": 12, "raman_active": false, "kinetic_energy": "Ba 57%, W 25%"}, {"frequency_cm-1": 165, "symmetry": "Au (∥ b)", "relative_intensity": 16, "raman_active": false, "kinetic_energy": "Sr 52%, O 43%"}, {"frequency_cm-1": 171, "symmetry": "Bu (⊥ b)", "relative_intensity": 29, "raman_active": false, "kinetic_energy": "Sr 74%, O 21%"}, {"frequency_cm-1": 181, "symmetry": "Au (∥ b)", "relative_intensity": 8, "raman_active": false, "kinetic_energy": "O 86%", "motion": "bends WO₆ groups"}, {"frequency_cm-1": 189, "symmetry": "Bu (⊥ b)", "relative_intensity": 30, "raman_active": false, "kinetic_energy": "Sr 74%, O 15%"}, {"frequency_cm-1": 189, "symmetry": "Ag", "relative_intensity": null, "raman_active": true, "kinetic_energy": "O 98%", "motion": "turns WO₆ groups"}, {"frequency_cm-1": 220, "symmetry": "Au (∥ b)", "relative_intensity": 3, "raman_active": false, "kinetic_energy": "O 80%, Sr 19%", "motion": "bends WO₆ groups"}, {"frequency_cm-1": 258, "symmetry": "Bu (⊥ b)", "relative_intensity": 4, "raman_active": false, "kinetic_energy": "O 83%", "motion": "bends WO₆ groups"}, {"frequency_cm-1": 277, "symmetry": "Au (∥ b)", "relative_intensity": 71, "raman_active": false, "kinetic_energy": "O 52%, W 44%", "motion": "bends WO₆ groups"}, {"frequency_cm-1": 292, "symmetry": "Bu (⊥ b)", "relative_intensity": 81, "raman_active": false, "kinetic_energy": "O 62%, W 34%", "motion": "bends WO₆ groups"}, {"frequency_cm-1": 302, "symmetry": "Bu (⊥ b)", "relative_intensity": 91, "raman_active": false, "kinetic_energy": "O 64%, W 31%", "motion": "bends WO₆ groups"}, {"frequency_cm-1": 398, "symmetry": "Bg", "relative_intensity": null, "raman_active": true, "kinetic_energy": "O 100%", "motion": "bends WO₆ groups"}, {"frequency_cm-1": 405, "symmetry": "Ag", "relative_intensity": null, "raman_active": true, "kinetic_energy": "O 100%", "motion": "bends WO₆ groups"}, {"frequency_cm-1": 420, "symmetry": "Ag", "relative_intensity": null, "raman_active": true, "kinetic_energy": "O 100%", "motion": "bends WO₆ groups"}, {"frequency_cm-1": 544, "symmetry": "Bu (⊥ b)", "relative_intensity": 98, "raman_active": false, "kinetic_energy": "O 97%", "motion": "stretches W–O antisymmetrically"}, {"frequency_cm-1": 547, "symmetry": "Au (∥ b)", "relative_intensity": 100, "raman_active": false, "kinetic_energy": "O 97%", "motion": "stretches W–O antisymmetrically"}, {"frequency_cm-1": 561, "symmetry": "Bu (⊥ b)", "relative_intensity": 91, "raman_active": false, "kinetic_energy": "O 97%", "motion": "stretches W–O antisymmetrically"}, {"frequency_cm-1": 579, "symmetry": "Ag", "relative_intensity": null, "raman_active": true, "kinetic_energy": "O 100%", "motion": "stretches W–O antisymmetrically"}, {"frequency_cm-1": 581, "symmetry": "Bg", "relative_intensity": null, "raman_active": true, "kinetic_energy": "O 100%", "motion": "stretches W–O antisymmetrically"}, {"frequency_cm-1": 812, "symmetry": "Ag", "relative_intensity": null, "raman_active": true, "kinetic_energy": "O 100%", "motion": "stretches W–O symmetrically"}]}, "ground_state": {"method": "r²SCAN", "program": "dft", "energy_above_hull_meV_per_atom": 0, "magnetic_order": "none"}, "notes_on_the_results": {"notes": ["The second strongest line, at 544 cm⁻¹, is 98% as strong as the strongest, so a small error could make them change places.", "The Born charges, as means over directions and each element's atoms, are 2.72 for Ba, 3.08 for Sr, 7.12 for W and −2.61 for O. A line's dipole needn't follow from the mean Born charges, since their principal values run from −4.25 to −1.71 for O."]}, "run_times": {"this_property": ["r²SCAN DFPT Γ-point phonons, permittivity and Born charges with their ground state (10 atoms, 4×4×4 k-mesh, further k-points of its own for the field's response): 24 s on 16 vCPUs (AMD EPYC)."]}}